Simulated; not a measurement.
{"film": "amorphous In–Zn oxide (In:Zn = 5:1)", "defect": "an oxygen vacancy", "method": "Plane-wave PAW DFT in VASP 6.6.1, with the potentials In_d, Ga_d_GW, Zn, O and H, at 450 eV, in a periodic amorphous cell of about 72 metal atoms, made self-consistent at the one k-point (¼, ¼, ¼). Each run begins with a rough one in PBEsol, which in a charged cell gives a BRMIX warning, as it starts from neutral atoms. Every run is a single point at a structure that r²SCAN relaxed in our DFT code, in a cell that a learned potential had quenched. A defect's structure is a minimum from a search about one site. It needn't be the lowest there, nor its charge the stable one. The cell has one defect for about 100 O, and a uniform background cancels any charge. Its O are matched to the perfect film's by the least movement, which also names any vacant site, and a distance from the defect is from the nearest of that site and its H. The O K edge is the absorption of X-rays by one O's 1s electron, in the dipole approximation, as the mean of three polarisations. The cell is made self-consistent, without spin, with a whole 1s electron or half of one taken from that O and from the cell, in the meta-GGA r²SCAN or LAK. With that density held, the empty levels are found at four special k-points. A line's energy is its level, plus the cost in total energy of the whole hole in the same functional, plus one constant for each method, which puts crystalline ZnO's highest peak at 537.6 eV, the median of seven published spectra, which span 1.1 eV. Lines are Gaussians, 1 eV wide at half height, and there are no vibrations or excitations of a second electron. Everything is for 528 to 548 eV. The edge is where the cross-section first reaches 0.25 Mb, the mean energy is weighted by it, and a peak is a maximum that stands out by 3% of the highest. An initial-state shift is the depth of r²SCAN's 1s level with no hole, less the mean in the perfect cell. For that, the levels of the half of the atoms that lie furthest from the defect are aligned with the perfect cell's. The O is the hydroxyl's, or at a vacancy the one within 4 Å whose level the vacancy changes most, up or down. It's compared with the O at the same site of the perfect film. A film's spectrum would be the mean over all its O. In, Ga and Zn count as bonded to O within 2.65, 2.35 and 2.5 Å, and to H within 2.45, 2.2 and 2.25, and H to O within 1.3.", "film's_making": "The film is modelled by 7 cubic, periodic and stoichiometric cells of 174 atoms, with no surface and no hydrogen of their own. A learned potential cooled each from a melt, at 30 K/ps from 1,900 to 700 K, at no pressure. Most compositions were cooled more slowly, but those like this one then tend to crystallise. 1 more of this film's cells was dropped for beginning to crystallise. r²SCAN relaxed the cells to zero pressure, though a cube keeps a shear stress of about 1 GPa, and aged them: it put a vacancy (neutral, and +2) or a proton at each O, or a hydride beside each metal atom, relaxed, undid that and relaxed again, and kept any form that was over 0.04 eV lower with no O–O or metal–metal bond. A wider search can still find lower ones. A sputtered or ALD film isn't made so, and its structure may differ.", "known_errors": "At three sites in r²SCAN with a whole hole, a 3×3×3 mesh in place of the four k-points changed the cross-section by 1% on average, and moved the edge and peaks by at most 0.1 eV, though a faint peak can come or go. No larger cell was tried, and no second code has repeated a spectrum.", "lab_check": "Six measured peaks of crystalline β-Ga₂O₃, In₂O₃ and Mg(OH)₂ were compared with our nearest ones. On the scale that we had fixed beforehand, from the highest peaks of ZnO and MgO, r²SCAN's with a whole hole were 1.0 eV off on average, or 30% of the peaks' spacing, which misses our bar of 15%. That matched different peaks of MgO, so after seeing the spectra we set the scale here on ZnO alone. On it the miss is 0.5 eV (15%) with a whole hole in either functional, which is no fresh test. Half a hole does as well on the oxides, but gives no separate first peak in the hydroxide. The heights weren't checked, and we found no measured spectrum of a film like these or of a defect.", "series": "O K edges: oxygen vacancies in amorphous In–Zn oxide (In:Zn = 5:1)", "cell": {"name": "cell 5, site 143", "atoms_with_no_defect": "In60 Zn12 O102", "side_Å": 13.24, "film's_density_g/cm³": 6.63}, "charge": "0", "metals_about_the_vacant_site_in_the_perfect_film": "In2Zn2", "atoms_within_4_Å_of_the_defect_or_described_below,_by_their_numbers_in_this_cell,_xyz_in_Å": "the vacant site: 0.00 0.00 0.00; In 38: -1.01 -0.70 0.97; Zn 67: 1.48 0.78 0.83; In 40: 0.98 -1.61 -1.15; Zn 71: -0.61 1.42 -2.16; O 87: -0.54 -2.65 0.11; O 148: 0.33 -0.09 -2.70; O 98: 0.54 2.06 1.96; O 119: 2.79 -0.60 -1.17; O 162: -0.45 -0.84 3.00; O 157: 2.59 -0.54 1.91; O 102: -2.43 1.71 -1.48; O 75: -3.17 -0.28 1.05; O 171: 2.71 1.98 -0.29; O 96: -2.29 -1.49 -1.97; O 131: -0.21 3.22 -1.66; O 123: 2.27 -2.98 -0.06; In 6: -3.65 -0.11 -1.16; O 86: 0.09 -2.86 -2.58; In 3: -0.40 1.18 3.71", "about_this_form": ["In r²SCAN this form's highest filled level lies over the conduction edge or within 0.3 eV of it, so in a larger cell the band may take its electrons."], "O": "atom 148", "is": "the most changed O within 4 Å", "neighbours_(and_how_many_O_each_metal_has)": "Zn at 1.86 Å (4 O), Zn at 2.01 Å (5 O), In at 2.12 Å (5 O), In at 2.27 Å (5 O)", "from_the_defect_Å": 2.72, "in_the_perfect_film": "Zn at 1.91 Å (4 O), Zn at 1.94 Å (5 O), In at 2.07 Å (5 O), In at 2.34 Å (6 O)", "moved_from_there_Å": 0.13, "initial-state_shift_in_r²SCAN_eV": 0.41, "of_which_the_change_from_the_perfect_film_eV": 0.42, "absorption_in_the_perfect_film": {"cross-section_in_Mb_at_every_0.5_eV_from_528_eV": {"r²SCAN, whole hole": "0.00 0.00 0.00 0.00 0.01 0.02 0.07 0.16 0.30 0.43 0.56 0.67 0.82 0.94 0.93 0.90 0.83 0.77 0.71 0.68 0.70 0.67 0.63 0.62 0.63 0.60 0.58 0.59 0.52 0.41 0.35 0.33 0.31 0.30 0.33 0.40 0.43 0.39 0.34 0.33 0.34", "r²SCAN, half a hole": "0.00 0.00 0.00 0.01 0.02 0.06 0.12 0.21 0.32 0.46 0.59 0.69 0.78 0.85 0.92 0.95 0.93 0.88 0.82 0.88 0.89 0.83 0.77 0.76 0.74 0.72 0.77 0.76 0.65 0.53 0.46 0.40 0.35 0.36 0.43 0.48 0.46 0.42 0.39 0.40 0.42", "LAK, whole hole": "0.00 0.00 0.00 0.00 0.01 0.03 0.09 0.19 0.33 0.44 0.53 0.63 0.80 0.94 0.94 0.88 0.80 0.73 0.67 0.66 0.67 0.63 0.60 0.59 0.60 0.57 0.55 0.57 0.51 0.40 0.34 0.32 0.31 0.29 0.31 0.39 0.41 0.37 0.34 0.33 0.34"}, "peaks_in_eV_(and_Mb)": {"r²SCAN, whole hole": "534.6 (0.95), 545.9 (0.43)", "r²SCAN, half a hole": "535.4 (0.95), 537.8 (0.90), 541.2 (0.78), 545.6 (0.48)", "LAK, whole hole": "534.7 (0.95), 545.9 (0.41)"}, "edge_eV": {"r²SCAN, whole hole": 531.84, "r²SCAN, half a hole": 531.7, "LAK, whole hole": 531.72}, "mean_energy_eV": {"r²SCAN, whole hole": 538.68, "r²SCAN, half a hole": 538.89, "LAK, whole hole": 538.63}}, "absorption_with_the_defect": {"cross-section_in_Mb_at_every_0.5_eV_from_528_eV": {"r²SCAN, whole hole": "0.00 0.00 0.00 0.00 0.01 0.03 0.07 0.15 0.31 0.48 0.64 0.83 1.01 1.03 0.91 0.82 0.73 0.65 0.58 0.54 0.57 0.64 0.64 0.61 0.60 0.59 0.58 0.59 0.57 0.47 0.38 0.32 0.31 0.32 0.31 0.36 0.41 0.40 0.38 0.39 0.38", "r²SCAN, half a hole": "0.00 0.00 0.00 0.01 0.04 0.07 0.12 0.22 0.36 0.49 0.66 0.88 0.99 1.01 1.01 0.94 0.86 0.78 0.68 0.67 0.76 0.79 0.74 0.70 0.70 0.73 0.75 0.77 0.68 0.56 0.45 0.40 0.38 0.35 0.39 0.45 0.45 0.43 0.43 0.43 0.43", "LAK, whole hole": "0.00 0.00 0.00 0.00 0.01 0.04 0.09 0.18 0.34 0.49 0.63 0.83 0.98 0.99 0.87 0.77 0.68 0.61 0.55 0.52 0.56 0.61 0.62 0.59 0.58 0.56 0.55 0.56 0.56 0.46 0.37 0.32 0.31 0.31 0.31 0.35 0.39 0.38 0.38 0.38 0.38"}, "peaks_in_eV_(and_Mb)": {"r²SCAN, whole hole": "534.3 (1.05), 538.8 (0.65)", "r²SCAN, half a hole": "534.4 (1.01), 538.4 (0.79), 541.3 (0.77)", "LAK, whole hole": "534.3 (1.01), 538.8 (0.62)"}, "edge_eV": {"r²SCAN, whole hole": 531.84, "r²SCAN, half a hole": 531.6, "LAK, whole hole": 531.75}, "mean_energy_eV": {"r²SCAN, whole hole": 538.66, "r²SCAN, half a hole": 538.76, "LAK, whole hole": 538.63}}, "change_from_the_perfect_film_eV": {"edge": {"r²SCAN, whole hole": 0.0, "r²SCAN, half a hole": -0.1, "LAK, whole hole": 0.03}, "mean energy": {"r²SCAN, whole hole": -0.03, "r²SCAN, half a hole": -0.13, "LAK, whole hole": -0.01}}, "run_times": ["r²SCAN ground state, with core levels and field gradients, in VASP, 2 runs (173 to 174 atoms): 475 to 568 s each on 16 vCPUs (AMD EPYC).", "r²SCAN single point with a core hole, and its absorption at that density, in VASP, 2 runs (173 to 174 atoms): 1,794 to 1,946 s each on 16 vCPUs (Intel Xeon).", "r²SCAN single point with half a core hole, and its absorption at that density, in VASP, 2 runs (173 to 174 atoms): 1,536 to 1,831 s each on 16 vCPUs (AMD EPYC, Intel Xeon).", "LAK single point with a core hole, and its absorption at that density, in VASP, 2 runs (173 to 174 atoms): 2,481 to 3,017 s each on 16 vCPUs (AMD EPYC).", "LAK ground state, with core levels and field gradients, in VASP, 2 runs (173 to 174 atoms): 847 to 1,001 s each on 16 vCPUs (AMD EPYC)."]}